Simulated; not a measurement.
{"formula": "TlCuSe2", "space_group": "I-42d", "property": "relaxed structure and ground state", "method": {"name": "r²SCAN0", "program": "dft", "in_general": "The crystal is relaxed with density functional theory in a plane-wave PAW code, using r²SCAN0, a hybrid of r²SCAN with a quarter of exact exchange, with spin. DFT starts from a learned potential's guess (PET-MAD or PET-OMat) where that lies near the starting structure, and from the starting structure too where the guess goes far. A few collinear magnetic orders are tried wherever a moment survives, and the relaxation keeps the starting symmetry unless such an order lowers it. All this is at 0 K, for perfectly ordered crystals, without zero-point energy, spin–orbit coupling, a Hubbard U or long-range dispersion forces. Here r²SCAN relaxes each crystal first and searches its magnetic orders. r²SCAN0 then relaxes it again on a coarser k-mesh, and its energy is corrected to the usual mesh by the change that r²SCAN shows between the two. In HSE06, where we tested it, that leaves an error of about 2 meV per atom in an insulator, and up to 20 in a metal. Where both functionals give a crystal no moments and a gap of over 0.15 eV, and r²SCAN shows that the coarser mesh displaces its structure, that is corrected in the same way.", "caveats": ["Spin–orbit coupling, which is left out, may narrow or close this gap. In our tests on 202 insulators with thallium, pooled over methods from PBE and r²SCAN to hybrids and G₀W₀, it took 0.15 eV off the gap in the median, and up to 1.0."]}, "values": {"volume_Å3_per_atom": 25.26, "density_g_per_cm3": 7.0, "formation_energy_eV_per_atom": -0.396, "band_gap_eV": 0.65, "least_direct_gap_eV": 0.65, "magnetic_order": "none"}, "structure": {"cell": {"a": 5.851, "c": 11.807}, "sites": [["Tl", "4a", 0, 0, 0], ["Cu", "4b", 0, 0, 0.5], ["Se", "8d", 0.2838, 0.25, 0.125]], "relaxed_in": "r²SCAN0", "starting_structure": "a measured one from the Crystallography Open Database", "before_relaxation": {"space_group": "I-42d", "cell": {"a": 5.844, "c": 11.623}, "sites": [["Tl", "4a", 0, 0, 0], ["Cu", "4b", 0, 0, 0.5], ["Se", "8d", 0.27, 0.25, 0.125]]}}, "measured": ["Measured at an unlisted temperature: a = 5.844 Å and c = 11.623 Å (Hahn et al., Zeitschrift für anorganische und allgemeine Chemie 271, 153, 1953; COD 1542209). The relaxed volume is 1.8% larger. In the measured cell, the relaxed fractional coordinates put every atom within 0.09 Å of its measured place."], "notes_on_the_results": {"notes": ["Relaxed TlCuSe₂: space group I-42d, 8 atoms in the primitive cell, 25.26 Å³ per atom, 7.00 g/cm³", "Neighbours: Tl has 4 Se at 2.66 Å [TlSe₄ tetrahedron]. Cu has 4 Se at 2.43 Å [CuSe₄ tetrahedron, angles 105 to 112°]. Se has 2 Cu at 2.43 Å and 2 Tl at 2.66 Å.", "DFT ends in this structure both from the starting structure and from a learned potential's guess.", "Formation energy: −0.396 eV per atom, from hcp Tl (space group P6_3/mmc), fcc Cu (space group Fm-3m) and trigonal Se (space group P3_121).", "Magnetism: no moments. No lower state with moments came from a search in r²SCAN, or from a start with high spins in r²SCAN0.", "r²SCAN had relaxed the crystal to 25.69 Å³ per atom.", "Band gap (r²SCAN0): 0.65 eV, direct, at Γ. Spin–orbit coupling, which is left out, may narrow or close this gap. In our tests on 202 insulators with thallium, pooled over methods from PBE and r²SCAN to hybrids and G₀W₀, it took 0.15 eV off the gap in the median, and up to 1.0. On this structure r²SCAN has no gap."]}, "run_times": {"this_calculation": ["r²SCAN single point, 8 runs (8 atoms): from 8 s (75 k-points) to 25 s (432 k-points) on 4 vCPUs, summing to 1.8 min.", "r²SCAN relaxation, 2 runs (8 atoms, 4 steps): 10 s (75 k-points) and 16 s (200 k-points) on 4 vCPUs (Intel Xeon).", "r²SCAN0 single point, 5 runs (8 atoms, 75 k-points): from 58 s to 7.0 min (spin-polarised) on 16 vCPUs, summing to 12 min.", "PBEsol+U single point (8 atoms, 16 k-points, spin-polarised): 5 s on 4 vCPUs (AMD EPYC).", "r²SCAN0 relaxation (8 atoms, 75 k-points, 5 steps): 84 s on 16 vCPUs (Intel Xeon).", "r²SCAN single point with band energies, 2 runs (8 atoms, 245 k-points): 12 s (bands at 3 k-points) and 24 s (bands at 105 k-points) on 4 vCPUs (AMD EPYC).", "r²SCAN single point with band energies (8 atoms, 245 k-points, bands at 336 k-points): 15 s on 16 vCPUs (AMD EPYC).", "r²SCAN0 single point (8 atoms, 75 k-points): 16 s on 16 vCPUs (AMD EPYC).", "r²SCAN0 single point with band energies, 2 runs (8 atoms, 75 k-points): 25 s (bands at 2 k-points) and 48 s (bands at 3 k-points) on 16 vCPUs (AMD EPYC).", "Together these used 4.3 vCPU-hours."]}}